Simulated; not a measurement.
{"material": "AlN with La on 4.17% of the cation sites, stress-free", "series": ["AlN with 2 X on cation sites, in a cell of 48 formula units, stress-free: the element X changes", "Wurtzites with 2 La on cation sites, in a cell of 48 formula units, stress-free: the host changes", "AlN with n La on cation sites, in a cell of 48 formula units, stress-free: the number n changes"], "method": "Plane-wave PAW DFT in our DFT code, with static nuclei, in a neutral periodic cell of 48 formula units, Al46La2N48. Structures were searched with the learned potential PET-MAD, which also proposed the steps, and relaxed on r²SCAN+rVV10's forces at the k-point (¼, ¼, ¼). Values in r²SCAN, PBEsol and LDA are each relaxed again in that functional, on its own lattice, and HSE06's are single points on the r²SCAN+rVV10 structures. Energies, gaps and charges are taken on four k-points that include Γ, after a search for lower electronic states, which also tries spin in the main method, and in the others if the gap is narrow. A gap is between the last filled and the first empty level there, a defect's included. The smooth cutoff is centred at 570 eV, or 510 eV in HSE06. The cell's size and c/a are free, and it keeps its hexagonal shape. The cations are in one fixed quasi-random arrangement. Coordinations are Hoppe's effective ones, with their weighted bond lengths. The dopants' and vacancies' sites aren't searched again in the reversed state, so it can differ in energy. Uniform reversal is a climbing elastic band on which the columns of atoms along c are held in step. The atoms are otherwise free. A barrier is its top over the starting state. That top wasn't tested for a second unstable direction, so a lower way may lie beside it. The polarisation is half the charge that a reversal moves along c, by Berry phases. Those phases, and the images' and the reversed state's energies, are at (¼, ¼, ¼). The steepest slope is the field along c at which the band's own path would run downhill throughout. Nothing is relaxed in a field, so it only estimates the intrinsic coercive field. Real films switch by nuclei and moving walls, at lower fields. The free path holds no atoms, and its barrier depends on the cell's size. It was searched with PET-MAD, on which its way between the saddles rests. The other methods have only the saddle that is highest in the main one.", "known_errors": ["The checks against measurements give mean differences, for r²SCAN+rVV10 unless another method is named. Our marks were set beforehand. A value's is in brackets, and changes between compositions or stresses have to be within 50% of their size, with 80% going the right way.", "The polarisation, against the remanent one of AlScN, AlBN, AlYN, AlGdN, GaScN and ZnMgO films: 7% off on 15 values (mark 10%); the changes are 37% off; 6 of 6 go the right way. This met our marks.", "The steepest slope of a uniform reversal's energy against its polarisation, in stress-free cells, against alloy films' coercive fields: 4.0 times as large on 9 values (mark 50%). This missed our marks. In clamped AlScN it's 6 times. Films switch by nuclei and moving walls.", "That slope's relative changes, against those of coercive fields: the changes are 39% off; 12 of 14 go the right way. This met our marks.", "Barriers have no measured values. Other dopants weren't checked, nor the effects of vacancies.", "VASP's r²SCAN+rVV10 differs by 1% on 6 barriers (of 228 meV per formula unit on average).", "In undoped crystals, on 24 barriers (of 409 meV per formula unit on average), the differences from the RPA are 3% for r²SCAN+rVV10, 4% for r²SCAN, 8% for PBEsol, 4% for LDA and 2% for HSE06.", "The free path is searched twice, the second time harder, and the lower sound one is kept. ", "Our DFT code warns that the Berry phases' mesh is coarse, but 2×2×4 k-points changed 7 polarisations by 0.2% at most.", "Another quasi-random arrangement of the dopants changed 12 uniform barriers by 4% on average, and 19 meV per formula unit at most."], "starting_state": {"r²SCAN+rVV10": {"a_A": 3.138, "c_A": 5.03, "c_over_a": 1.603, "mean_u": 0.3818, "least_and_most_buckling_of_a_column_A": [0.34, 0.66], "volume_per_cation_site_A3": 21.45, "by_element": {"Al": {"coordination": 4.0, "bond_A": 1.897, "bader_charge_e": 2.5}, "La": {"coordination": 4.0, "bond_A": 2.299, "bader_charge_e": 1.8}, "N": {"coordination": 3.9, "bond_A": 1.898, "bader_charge_e": -2.47}}}, "gap_eV": {"r²SCAN+rVV10": 3.96, "HSE06": 4.79}}, "uniform_reversal": {"by the layered hexagonal structure": {"motion": "Each buckled layer flattens, and buckles the other way.", "barrier_meV_per_formula_unit": {"r²SCAN+rVV10": 268.0, "r²SCAN": 276.7, "PBEsol": 224.5, "LDA": 225.8, "HSE06": 262.3}, "polarisation_uC_per_cm2": {"r²SCAN+rVV10": 131.6, "r²SCAN": 131.4, "PBEsol": 130.5, "LDA": 132.6}, "steepest_slope_as_a_field_there_and_back_MV_per_cm": {"r²SCAN+rVV10": [32.7, 32.7], "r²SCAN": [33.3, 33.3], "PBEsol": [28.2, 28.3], "LDA": [29.0, 28.9]}, "reversed_state's_energy_meV_per_formula_unit": {"r²SCAN+rVV10": 0.0, "r²SCAN": 0.0, "PBEsol": 0.0, "LDA": 0.0}, "r²SCAN+rVV10": {"anions'_mean_travel_against_the_cations_A": 1.189, "effective_charge_of_an_anion_over_that_travel_e": -2.96, "images": {"charge_switched_uC_per_cm2": [0.0, 7.9, 18.9, 35.3, 59.0, 91.2, 133.2, 174.1, 205.4, 228.3, 244.4, 255.3, 263.3], "energy_meV_per_formula_unit": [0.0, 18.4, 65.0, 133.4, 207.1, 257.3, 268.2, 255.7, 204.5, 132.1, 64.7, 18.4, 0.0], "largest_force_left_eV_per_A": 0.06}}, "top": {"r²SCAN+rVV10": {"a_A": 3.326, "c_A": 4.246, "c_over_a": 1.277, "mean_u": 0.5013, "least_and_most_buckling_of_a_column_A": [-0.01, 0.0], "volume_per_cation_site_A3": 20.34, "by_element": {"Al": {"coordination": 4.5, "bond_A": 1.948, "bader_charge_e": 2.52}, "La": {"coordination": 4.9, "bond_A": 2.288, "bader_charge_e": 1.76}, "N": {"coordination": 4.3, "bond_A": 1.949, "bader_charge_e": -2.49}}}, "gap_eV": {"r²SCAN+rVV10": 3.38, "HSE06": 4.13}}}}, "lowest_free_path_found": {"search": "PET-MAD relaxed 10 paths, towards 1 reversed state. The one that was kept, by its r²SCAN+rVV10 top, began as the route by the layered hexagonal structure, taken by single columns. It has 22 high summits in PET-MAD, of which r²SCAN+rVV10 refined 1.", "barrier_meV_per_formula_unit": {"r²SCAN+rVV10": 80.0, "r²SCAN": 75.4, "PBEsol": 79.4, "LDA": 83.1, "HSE06": 75.8}, "r²SCAN+rVV10": {"barrier_eV_per_cell": 3.84, "barrier_over_the_lowest_uniform_one": 0.3, "columns_at_the_top": {"under a fifth of the way": 7, "on their way": 1, "over four fifths of the way": 16}}, "top": {"r²SCAN+rVV10": {"a_A": 3.144, "c_A": 5.13, "c_over_a": 1.632, "mean_u": 0.5453, "least_and_most_buckling_of_a_column_A": [-0.69, 0.68], "volume_per_cation_site_A3": 21.95, "by_element": {"Al": {"coordination": 3.9, "bond_A": 1.891, "bader_charge_e": 2.5}, "La": {"coordination": 4.0, "bond_A": 2.291, "bader_charge_e": 1.85}, "N": {"coordination": 3.8, "bond_A": 1.893, "bader_charge_e": -2.47}}}, "gap_eV": {"r²SCAN+rVV10": 3.76, "HSE06": 4.56}}}, "changes": {"from": "AlN, stress-free", "the barrier to uniform reversal by the layered hexagonal structure, in meV per formula unit": {"r²SCAN+rVV10": 41.8, "r²SCAN": 41.9, "PBEsol": 30.0, "LDA": 31.7, "HSE06": 38.7, "methods_agree_on_the_sign": "yes"}, "the barrier on the lowest free path found, in meV per formula unit": {"r²SCAN+rVV10": -15.0, "r²SCAN": -16.0, "PBEsol": -13.1, "LDA": -12.9, "HSE06": -16.2, "methods_agree_on_the_sign": "yes"}, "the polarisation that reverses by the layered hexagonal structure, in μC/cm²": {"r²SCAN+rVV10": -3.4, "r²SCAN": -3.3, "PBEsol": -3.3, "LDA": -3.4, "methods_agree_on_the_sign": "yes"}}, "r²SCAN+rVV10_structure_at_the_top_by_the_layered_hexagonal_structure": {"cell_A": [[9.978, 0.0, 0.0], [0.0, 11.522, 0.0], [0.0, 0.0, 8.492]], "fractional_positions": {"Al": "0.9995 0.0031 0.9689; 0.1630 0.2559 0.9693; 0.0034 0.1677 0.2190; 0.1653 0.4207 0.2194; 0.9965 0.0008 0.4711; 0.1634 0.2598 0.4707; 0.0021 0.1675 0.7210; 0.1652 0.4198 0.7209; 0.9979 0.4991 0.9693; 0.1651 0.7445 0.9683; 0.0035 0.6658 0.2191; 0.1581 0.9104 0.2071; 0.9966 0.4989 0.4712; 0.1609 0.7424 0.4720; 0.0005 0.6634 0.7214; 0.1590 0.9114 0.7319; 0.3302 0.0023 0.9689; 0.5021 0.2513 0.9690; 0.3300 0.1755 0.2070; 0.4981 0.4108 0.2192; 0.5019 0.2558 0.4710; 0.3313 0.1763 0.7318; 0.4980 0.4153 0.7212; 0.3333 0.4994 0.9692; 0.4938 0.7497 0.9571; 0.3277 0.6666 0.2195; 0.5008 0.9194 0.2053; 0.3335 0.4995 0.4713; 0.4992 0.7472 0.4850; 0.3300 0.6641 0.7211; 0.5063 0.9168 0.7331; 0.6700 0.0025 0.9692; 0.8347 0.2467 0.9692; 0.6665 0.1671 0.2190; 0.8365 0.4067 0.2195; 0.6723 0.0001 0.4707; 0.8347 0.2459 0.4710; 0.6666 0.1672 0.7210; 0.8370 0.4108 0.7210; 0.6687 0.4903 0.9585; 0.8409 0.7551 0.9583; 0.8391 0.9241 0.2182; 0.6700 0.4910 0.4831; 0.8419 0.7562 0.4831; 0.6697 0.6642 0.7213; 0.8349 0.9221 0.7220", "La": "0.3312 0.0013 0.4695; 0.6687 0.6652 0.2209", "N": "0.0025 0.0053 0.2167; 0.1639 0.2555 0.2170; 0.0044 0.1666 0.4721; 0.1634 0.4230 0.4691; 0.0012 0.0029 0.7246; 0.1633 0.2555 0.7240; 0.0014 0.1682 0.9692; 0.1659 0.4209 0.9724; 0.9956 0.5000 0.2193; 0.1656 0.7448 0.2171; 0.9976 0.6612 0.4748; 0.1377 0.8996 0.4706; 0.9986 0.4984 0.7225; 0.1652 0.7463 0.7244; 0.9987 0.6637 0.9670; 0.1605 0.9114 0.9707; 0.3294 0.0049 0.1934; 0.4990 0.2475 0.2173; 0.3314 0.1975 0.4725; 0.5009 0.4191 0.4743; 0.3303 0.0017 0.7448; 0.5022 0.2501 0.7240; 0.3311 0.1750 0.9678; 0.4979 0.4166 0.9676; 0.3354 0.5002 0.2219; 0.4722 0.7629 0.2186; 0.3315 0.6660 0.4754; 0.5277 0.9039 0.4738; 0.3325 0.4983 0.7198; 0.4956 0.7496 0.7248; 0.3314 0.6635 0.9664; 0.5044 0.9168 0.9660; 0.6683 0.0005 0.2160; 0.8366 0.2436 0.2224; 0.6646 0.1665 0.4695; 0.8362 0.4110 0.4746; 0.6687 0.0032 0.7253; 0.8341 0.2457 0.7192; 0.6675 0.1682 0.9719; 0.8365 0.4111 0.9676; 0.6685 0.4690 0.2198; 0.8622 0.7669 0.2217; 0.6706 0.6617 0.4976; 0.8344 0.9219 0.4744; 0.6689 0.4916 0.7231; 0.8395 0.7552 0.7202; 0.6697 0.6649 0.9463; 0.8348 0.9201 0.9673"}}, "run_times": ["one route's r²SCAN+rVV10 relaxations and elastic bands in our DFT code, with starts and steps from PET-MAD (96 atoms): 657 s on 4 vCPUs (AMD EPYC).", "a search for paths with PET-MAD, and its r²SCAN+rVV10 saddles in our DFT code (96 atoms): 2,603 s on 8 vCPUs (AMD EPYC).", "a search for paths with PET-MAD, and its r²SCAN+rVV10 saddles in our DFT code (96 atoms): 4,595 s on 16 vCPUs (AMD EPYC).", "r²SCAN+rVV10 single points in our DFT code, with a search for lower electronic states and Bader charges (96 atoms): 332 s on 8 vCPUs (AMD EPYC).", "the phases, bands and saddle relaxed again in r²SCAN, in our DFT code, with steps from PET-MAD (96 atoms): 391 s on 4 vCPUs (AMD EPYC).", "r²SCAN single points in our DFT code, with a search for lower electronic states (96 atoms): 62 s on 8 vCPUs (AMD EPYC).", "the phases, bands and saddle relaxed again in PBEsol, in our DFT code, with steps from PET-MAD (96 atoms): 365 s on 4 vCPUs (AMD EPYC).", "PBEsol single points in our DFT code, with a search for lower electronic states (96 atoms): 79 s on 8 vCPUs (AMD EPYC).", "the phases, bands and saddle relaxed again in LDA, in our DFT code, with steps from PET-MAD (96 atoms): 325 s on 4 vCPUs (AMD EPYC).", "LDA single points in our DFT code, with a search for lower electronic states (96 atoms): 40 s on 8 vCPUs (AMD EPYC).", "HSE06 single points in our DFT code, with a search for lower electronic states (96 atoms): 34 s on one H200.", "r²SCAN+rVV10 single points in our DFT code, with a search for lower electronic states and Berry phases (96 atoms): 98 s on 8 vCPUs (AMD EPYC).", "r²SCAN single points in our DFT code, with a search for lower electronic states and Berry phases (96 atoms): 92 s on 8 vCPUs (AMD EPYC).", "PBEsol single points in our DFT code, with a search for lower electronic states and Berry phases (96 atoms): 67 s on 8 vCPUs (AMD EPYC).", "LDA single points in our DFT code, with a search for lower electronic states and Berry phases (96 atoms): 76 s on 8 vCPUs (AMD EPYC)."]}